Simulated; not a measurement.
{"subject": "Diffusion of one V adatom on bare WC(0001), ending in W", "series": ["Adatoms on bare WC(0001), ending in W, in which the adatom changes", "V adatoms on bare faces of compounds and semiconductors, in which the substrate changes"], "substrate": "The cell has W₄₈C₃₆ and one adatom, in 10.07 × 10.07 Å at 120°, and is 24.0 Å high. The slab was cut from the bulk crystal, with 7 atomic layers, and W outermost on both sides. The lowest 3 are held at the bulk's places. Its lattice constants are r²SCAN+rVV10's. The clean slab was relaxed in each semilocal method, also from one random shake, which found nothing lower by over 0.02 eV.", "method": {"r²SCAN+rVV10": "Plane-wave PAW in the DFT code, with a cutoff of 450 eV (the middle of a smooth one), 3 × 3 k-points centred on Γ, Gaussian smearing of 0.15 eV extrapolated to zero, and a dipole correction. Spin is collinear, with a free moment. Each site and saddle is converged to 0.03 eV/Å on DFT's own forces, and each saddle's DFT curvature along its path is negative or nearly zero, unless a doubt says otherwise. Forces had an SCF tolerance of 1e-6 eV an atom, which is looser than the default. Each energy had the default, and the program's search for lower electronic states.", "rev-vdW-DF2": "Converged in the same way in the same cell, with a cutoff of 420 eV. Its points began at r²SCAN+rVV10's, and it had no search of its own for other sites or paths.", "RPBE": "Converged in the same way in the same cell, with a cutoff of 420 eV. Its points began at r²SCAN+rVV10's, and it had no search of its own for other sites or paths.", "search": "The learned potential PET-OMat-S v1.0.0, corrected to this case's 29 r²SCAN+rVV10 points, proposed the structures. From 6 unlike places it found 2 sites and traced 3 paths between sites. Exchange with the surface's atoms isn't covered. Every energy here is DFT's, but which sites a saddle joins, and the stability of each point in other directions, rest on that corrected potential.", "left_out": "The energies have no zero-point or thermal part, and no spin–orbit coupling. The cell is neutral, and the surface has no defects but those named."}, "known_errors": ["Against 87 measured barriers on flat faces, mostly of metals, r²SCAN+rVV10's median error is 26% (0.08 eV), more often too high than too low, which misses our mark of 20%. Between cases that share an adatom or a substrate and differ by over 0.1 eV, it has the right order in 169 of 186 pairs, with a mean error of 47% of the mean difference. The measurements have errors too, and those of different laboratories sometimes differ severalfold. Only 9 of them aren't on metals (Ge(001), Si(001), TiO2(110), graphene), and there the median error is 31% (0.09 eV), or 26% in PBEsol.", "Against 26 measured adsorption energies of metal atoms, nearly all on metals, r²SCAN+rVV10's median error is 26% (0.53 eV; always guessing the measured median gives 15%), and it binds too strongly in 21. That misses our mark of 10%.", "A harder search from other starts, begun on another potential, was made for 19 random cases of this sort (4 slower ones, on the less symmetric faces above all, had not ended, and may do worse). It changed 1 of 18 barriers by over 0.03 eV (+0.12 eV), and 3 more had a value in only one of the searches. Rearranged structures are only met by chance, and it met one over 0.1 eV below the usual search's lowest in 4 of those cases. In one its lowest site was 0.1 eV (3%) lower.", "Thicker or wider slabs of this sort weren't tried with an adatom."], "meanings": "An adsorption energy is from the clean slab and the free atom, and is negative where the atom binds. A barrier for hopping is the highest saddle on the lowest route that was found from the adatom's lowest site to a copy of it, less that site's energy. A structure counts as rearranged, and not as a site, if an atom of the slab has left its place, or if the adatom lies over 2 Å below where it would touch the slab from above (by covalent radii).", "energies_eV": {"barrier for hopping, in the easiest direction": {"r²SCAN+rVV10": 0.15, "rev-vdW-DF2": 0.264, "RPBE": 0.199}, "adsorption energy": {"r²SCAN+rVV10": -4.018, "rev-vdW-DF2": -4.377, "RPBE": -3.671}}, "agreement_between_methods": ["The barrier for hopping spans 0.114 eV among these 3 methods, or 56% of their mean size.", "The adsorption energy spans 0.706 eV among these 3 methods, or 18% of their mean size.", "They agree on the sign of each energy that more than one of them gives."], "rates_per_second": {"about": "At 25, 100, 250 and 400 °C, for crossing one copy of that saddle from the site that its barrier counts from, by transition-state theory with no tunnelling or recrossing. Every method takes r²SCAN+rVV10's prefactors, which treat the adatom alone, on a held slab, as a quantum harmonic oscillator. The prefactors haven't been checked against measurements, and an error of 0.1 eV in a barrier changes a rate 49-fold at 25 °C and 5.6-fold at 400 °C.", "hopping, in the easiest direction": {"prefactor": "2.3e12, 2.3e12, 2.3e12, 2.3e12 (from vibrations of 2.8, 2.8 and 6.5 THz at the site, and 3.5 and 6.2 THz across the saddle)", "note": "The barrier is under 3 kT from 400 °C in r²SCAN+rVV10. The motion is then no longer by separate hops, and the rate is only a scale.", "r²SCAN+rVV10": "6.8e9, 2.2e10, 8.3e10, 1.7e11", "rev-vdW-DF2": "8.0e7, 6.3e8, 6.6e9, 2.4e10", "RPBE": "1.0e9, 4.8e9, 2.8e10, 7.5e10", "fastest_over_slowest": "85, 35, 13, 7.1"}}, "routes_in_r²SCAN+rVV10": {"barrier for hopping, in the easiest direction": "Routes of this height span the whole plane. On the corrected potential one of them has 3 moves, of 1.4, 0.4 and 1.4 Å, and advances by (2.5, -1.4) Å."}, "sites_and_saddles_in_r²SCAN+rVV10": {"lowest site": {"nearest_neighbours_A": "3 W at 2.65", "height_over_the_clean_slab's_outermost_atom_A": 2.03, "most_displaced_atom_of_the_slab": "W, by 0.03 Å", "adatom's_Bader_charge_e": 0.41, "adatom's_Hirshfeld_moment_muB": 2.96, "cell's_moment_muB": 3.16, "change_in_the_work_function_eV": -1.35, "atoms_around_the_adatom_A": "V 0.00 0.00 0.00; W -1.71 0.00 -2.02; W 0.86 -1.48 -2.02; W 0.86 1.48 -2.02; C 0.00 0.00 -3.37; W -1.67 -2.89 -2.03; W -1.67 2.90 -2.03; W 3.34 0.00 -2.03"}, "saddle of the hop": {"energy_over_the_lowest_site_eV": 0.15, "nearest_neighbours_A": "2 W at 2.56", "height_over_the_clean_slab's_outermost_atom_A": 2.07, "most_displaced_atom_of_the_slab": "W, by 0.05 Å", "adatom's_Bader_charge_e": 0.43, "adatom's_Hirshfeld_moment_muB": 3.06, "cell's_moment_muB": 3.44, "change_in_the_work_function_eV": -1.31, "adatom's_rough_share_of_the_motion_along_the_path": 0.99, "atoms_around_the_adatom_A": "V 0.00 0.00 0.00; W -0.13 1.50 -2.07; W -0.13 -1.50 -2.07; W 2.38 0.00 -2.04; W -2.64 0.00 -2.04; C -0.97 0.00 -3.41; C 1.56 1.46 -3.42; C 1.56 -1.46 -3.42"}, "other site 1": {"energy_over_the_lowest_site_eV": 0.135, "nearest_neighbours_A": "2 W at 2.60, 1 W at 2.79", "height_over_the_clean_slab's_outermost_atom_A": 2.04, "most_displaced_atom_of_the_slab": "W, by 0.04 Å", "adatom's_Bader_charge_e": 0.4, "adatom's_Hirshfeld_moment_muB": 3.08, "cell's_moment_muB": 3.48, "change_in_the_work_function_eV": -1.19, "atoms_around_the_adatom_A": "V 0.00 0.00 0.00; W 1.60 -0.21 -2.03; W -0.99 1.29 -2.03; W -0.96 -1.66 -2.02; C 0.72 1.26 -3.38; W 1.56 2.71 -2.02; C 0.72 -1.66 -3.39; C -1.80 -0.20 -3.39; W 1.56 -3.11 -2.04; W -3.48 -0.20 -2.04"}}, "clean_surface": {"work_function_eV": {"r²SCAN+rVV10": 5.18, "rev-vdW-DF2": 5.11, "RPBE": 4.81}, "top_layer's_d_band_centre_from_the_Fermi_level_eV": {"r²SCAN+rVV10": {"W": 0.45}}}, "free_atom": {"moment_muB": {"r²SCAN+rVV10": 5.0, "rev-vdW-DF2": 5.0, "RPBE": 5.0}, "has_fractional_occupations_in": ["rev-vdW-DF2"], "note": "Each is that method's lowest state, while the real atom has 3 unpaired electrons (by ASE's table)."}, "notes_on_the_results": {"doubts": ["The methods give the adatom unlike spins at its lowest site, with 3.0 μB in r²SCAN+rVV10, 0.0 μB in rev-vdW-DF2 and 2.6 μB in RPBE."]}, "run_times": ["r²SCAN+rVV10 relaxation of a clean slab (84 atoms): 477 s on 16 vCPUs (Intel Xeon).", "search for sites and paths on the learned potential PET-OMat-S v1.0.0 (85 atoms): 81 s on 8 vCPUs (AMD EPYC).", "r²SCAN+rVV10 single points that steer the search in the DFT code, 4 runs (85 atoms): 16 to 28 s each on one H100.", "search for sites and paths on the learned potential PET-OMat-S v1.0.0, corrected to the DFT points so far, 4 runs (85 atoms): 97 to 211 s each on 8 vCPUs (AMD EPYC, Intel Xeon).", "r²SCAN+rVV10 points that settle a minimum, and its search for lower states, in the DFT code, 2 runs (85 atoms): 53 to 92 s each on one H100.", "r²SCAN+rVV10 points that settle a saddle, and its search for lower states, in the DFT code, 2 runs (85 atoms): 65 to 111 s each on one H100.", "r²SCAN+rVV10 single point of a clean slab, with the search for lower states, in the DFT code (84 atoms): 567 s on 16 vCPUs (AMD EPYC).", "r²SCAN+rVV10 states of a free atom in the DFT code (1 atoms): 68 s on 8 vCPUs (AMD EPYC).", "r²SCAN+rVV10 single points for the adatom's vibrations in the DFT code, 2 runs (85 atoms): 35 to 40 s each on one H100.", "rev-vdW-DF2 relaxation of a clean slab, 2 runs (84 atoms): 36 to 369 s each on 16 vCPUs (AMD EPYC).", "rev-vdW-DF2 single point of a clean slab, with the search for lower states, in the DFT code (84 atoms): 295 s on 16 vCPUs (AMD EPYC).", "rev-vdW-DF2 states of a free atom in the DFT code (1 atoms): 48 s on 8 vCPUs (AMD EPYC).", "rev-vdW-DF2 points that settle a minimum, and its search for lower states, in the DFT code, 2 runs (85 atoms): 41 to 56 s each on one H100.", "rev-vdW-DF2 points that settle a saddle, and its search for lower states, in the DFT code, 2 runs (85 atoms): 143 to 170 s each on one H100.", "RPBE relaxation of a clean slab, 2 runs (84 atoms): 22 to 275 s each on 16 vCPUs (AMD EPYC).", "RPBE single point of a clean slab, with the search for lower states, in the DFT code (84 atoms): 259 s on 16 vCPUs (AMD EPYC).", "RPBE states of a free atom in the DFT code (1 atoms): 31 s on 8 vCPUs (AMD EPYC).", "RPBE points that settle a minimum, and its search for lower states, in the DFT code, 2 runs (85 atoms): 36 to 92 s each on one H100.", "RPBE points that settle a saddle, and its search for lower states, in the DFT code, 2 runs (85 atoms): 134 to 194 s each on one H100."]}